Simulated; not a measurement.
{"formula": "Ti(SO4)2", "space_group": "R3", "property": "effective masses", "method": {"name": "r²SCAN without spin–orbit coupling or phonons, as the bare bands' conductivity masses, averaged over each edge's carriers at 300 K", "program": "The DFT code and BoltzTraP2 26.3.1"}, "notes": ["A carrier's mass is the harmonic mean over directions.", "The distance to the next band is the least at one k-point, among the states within 0.1 eV of the edge.", "A density-of-states mass gives the effective density of states at 300 K, and can lie under the conductivity mass where a band isn't parabolic.", "Coordinates of k are in the reciprocal axes of the conventional cell.", "The remaining notes are on the crystal's structure and ground state.", "The gap in r²SCAN is typically 20 to 30% too narrow, by our tests."], "caution": "Some of these results are doubtful; see the notes after them.", "structure": {"cell": {"a": 8.244, "c": 22.873}, "sites": [["Ti", "3a", 0, 0, 0], ["Ti", "3a", 0, 0, 0.1995], ["Ti", "3a", 0, 0, 0.5015], ["S", "9b", 0.0056, 0.2969, 0.1027], ["S", "9b", 0.0532, 0.6666, 0.2694], ["O", "9b", 0.0341, 0.2103, 0.0486], ["O", "9b", 0.0421, 0.8291, 0.2441], ["O", "9b", 0.0787, 0.8602, 0.5539], ["O", "9b", 0.1491, 0.6715, 0.6147], ["O", "9b", 0.1522, 0.4447, 0.4281], ["O", "9b", 0.1689, 0.7233, 0.3194], ["O", "9b", 0.1857, 0.4518, 0.8153], ["O", "9b", 0.2016, 0.4422, 0.1217]], "relaxed_in": "r²SCAN", "starting_structure": "a calculated one from the Materials Project"}, "values": {"electron_mass_mₑ": 21, "electron_masses_by_direction_mₑ": {"in the ab plane": 28, "along c": 13}, "electron_density_of_states_mass_mₑ": 11, "effective_density_of_conduction_states_at_300_K_per_cm3": 8.5e+20, "conduction_bottom_at": "zone-boundary point k = (0, 0, 1.5)", "distance_to_the_next_conduction_band_eV": 0.0, "hole_mass_mₑ": 22, "hole_masses_by_direction_mₑ": {"in the ab plane": 31, "along c": 14}, "hole_density_of_states_mass_mₑ": 25, "effective_density_of_valence_states_at_300_K_per_cm3": 3.1e+21, "valence_top_at": "near k = (0.07, 0.4, 0.07)", "distance_to_the_next_valence_band_eV": 0.0}, "ground_state": {"method": "r²SCAN", "program": "dft", "energy_above_hull_meV_per_atom": 22, "magnetic_order": "none"}, "notes_on_the_results": {"notes": ["The remaining notes are on the crystal's structure and ground state.", "The crystal lies 22 meV per atom above another structure of this formula, one from our own calculations in space group P-3."], "on_the_method": {"known_error": "We have no test on bands as narrow as its electrons' and holes', whose masses depend strongly on the functional, and whose real carriers often hop as small polarons."}}, "run_times": {"this_property": ["r²SCAN single point with band energies, 4 runs (33 atoms, 25 k-points): from 13 s (bands at 23 k-points) to 2.1 min (bands at 320 k-points) on 16 vCPUs (AMD EPYC), summing to 5.3 min.", "r²SCAN single point with band energies, 2 runs (33 atoms, 25 k-points): 15 s (bands at 1 k-point) and 23 s (bands at 6 k-points) on 4 vCPUs (AMD EPYC).", "BoltzTraP2, band interpolation and Boltzmann transport (33 atoms, 18 bands, 148 irreducible k-points): 7 s on 4 vCPUs (Intel Xeon).", "Together these used 87 vCPU-minutes."]}}